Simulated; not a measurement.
{"material": "5 layers of WSe₂, stacked as AbA CaC AbA BcB CbC", "series": ["5 layers of WSe₂: the stacking changes"], "method": "Plane-wave PAW DFT in VASP, with static nuclei and a dipole correction, for a free-standing stack. It's relaxed in r²SCAN+rVV10 at 380 eV and 12×12 k-points, and again in each of rev-vdW-DF2, optB86b-vdW and LDA, on that method's own lattice. The lattice is the lone layer's. HSE06-D3(BJ) gives single points on the r²SCAN+rVV10 structures, at 350 eV and 6×6 k-points. Levels are generalised Kohn–Sham ones, on the mesh and the lines of symmetry, or for HSE06 on its mesh and at the main method's edges and valleys. Spin–orbit coupling is left out unless it's named, and starts with spin were tried in r²SCAN+rVV10. Each layer's type of structure is assumed, and it may never have been made in that form. The stacking is chosen, and keeps its threefold symmetry. It needn't be the lowest. The FFT grids are set by hand, so that compared runs share them, and VASP warns wherever one is under its accurate size.", "definitions": "A stacking's letters are its planes' sites from the bottom, with capitals for the anions and a space between layers. Two layers are parallel if the sites run the same way from the first plane of each to its second. The binding energy is against the layers alone on the same lattice, per area of one interface, and a spacing is between the facing planes of atoms. The potential's step is the electrostatic potential in the vacuum above less that below, and so is positive where the dipole points up. An electron's vacuum level is that much higher below than above. The polarisation is the dipole per area, which is ε₀ times the step. The moved electrons are those that cross the middle of a gap as the layers are put together.", "known_errors": ["Against measurements, r²SCAN+rVV10's mean absolute error, as a share of their mean, is 16% for the steps of BN's and four dichalcogenides' parallel stacks of 2 to 6 layers (chiefly Wang et al., arXiv:2108.07659, and Cao et al., arXiv:2407.20303; 14 values, mostly too low; 18% in changes between like cases, with 13 of 16 the right way; mark met); 0.3% for hexagonal layers' lattice constants, against their bulk crystals' (11 values, mostly too high; 2.2% in changes between like cases, with 53 of 53 the right way; mark met); 1.6% for the distances between layers' middles, against their bulk crystals' (13 values, mostly too high; 3.4% in changes between like cases, with 67 of 67 the right way; mark met). The marks are our own, and were set beforehand.", "r²SCAN+rVV10's steps are 10% off measured ones in bilayers and 20% in thicker stacks, for BN and dichalcogenides. It puts MoS₂'s above those of WS₂, MoSe₂ and WSe₂, where the one study of all four puts it lowest.", "The LDA has no long-range dispersion. Its binding energies in an early sample of bilayers differ from r²SCAN+rVV10's by 34% (144 cases, mostly below, and 50% at worst).", "Band edges and gaps weren't checked against measurements. These methods' gaps, HSE06's included, are usually under a free layer's quasiparticle gap."], "layers": [{"layer": "WSe₂", "structure": "trigonal prismatic (H)", "r²SCAN+rVV10": {"own_lattice_constant_A": 3.303, "strain_percent": 0.0, "size_of_its_own_step_V": 0.0}}], "each_layer_against_the_one_below": ["parallel", "parallel", "parallel", "antiparallel"], "lattice_constant_A": {"r²SCAN+rVV10": 3.303, "rev-vdW-DF2": 3.299, "optB86b-vdW": 3.297, "LDA": 3.252}, "binding_energy_meV_per_A2": {"r²SCAN+rVV10": 22.04, "LDA": 12.69}, "spacings_from_the_bottom_A": {"r²SCAN+rVV10": [3.28, 3.272, 3.271, 3.265], "rev-vdW-DF2": [3.187, 3.186, 3.185, 3.177], "optB86b-vdW": [3.199, 3.199, 3.198, 3.187], "LDA": [3.083, 3.09, 3.088, 3.064]}, "potential's_step_mV": {"r²SCAN+rVV10": -49.4, "rev-vdW-DF2": -53.4, "optB86b-vdW": -51.0, "LDA": -64.5, "HSE06-D3(BJ)": -46.7}, "methods_agree_on_its_sign": "yes", "polarisation_pC_per_m": {"r²SCAN+rVV10": -0.437, "rev-vdW-DF2": -0.473, "optB86b-vdW": -0.452, "LDA": -0.571, "HSE06-D3(BJ)": -0.413}, "rise_of_the_mean_potential_at_the_atoms_from_each_layer_to_the_next_mV": {"r²SCAN+rVV10": [53.5, -47.4, -48.4, -8.0], "rev-vdW-DF2": [60.7, -51.9, -52.6, -10.8], "rev-vdW-DF2 with spin–orbit coupling": [59.7, -51.2, -52.3, -10.7], "optB86b-vdW": [57.2, -49.4, -50.1, -9.8], "LDA": [75.8, -63.5, -64.0, -14.4], "HSE06": [51.0, -44.7, -45.4, -8.2]}, "electrons_moved_up_across_each_gap_1e12_per_cm2": {"r²SCAN+rVV10": [-1.5, 1.46, 1.44, 0.08]}, "gap_eV": {"r²SCAN+rVV10": 1.234, "rev-vdW-DF2": 1.041, "rev-vdW-DF2 with spin–orbit coupling": 0.889, "optB86b-vdW": 1.067, "LDA": 0.951, "HSE06": 1.63}, "valence_and_conduction_edges_against_the_vacuum_above_eV": {"r²SCAN+rVV10": [-5.102, -3.868], "rev-vdW-DF2": [-5.125, -4.084], "rev-vdW-DF2 with spin–orbit coupling": [-5.071, -4.182], "optB86b-vdW": [-5.087, -4.019], "LDA": [-5.109, -4.157], "HSE06": [-5.276, -3.646]}, "their_places": {"r²SCAN+rVV10": ["Γ, with 2%, 12%, 33%, 42% and 12% on the layers from the bottom", "0.53 of the way from Γ to K, with 12%, 38%, 30%, 15% and 5% on the layers from the bottom"], "rev-vdW-DF2 with spin–orbit coupling": ["Γ, with 1%, 10%, 32%, 44% and 13% on the layers from the bottom", "0.56 of the way from Γ to K, with 14%, 42%, 30%, 12% and 2% on the layers from the bottom"], "HSE06": ["Γ, with 2%, 13%, 34%, 40% and 11% on the layers from the bottom", "0.53 of the way from Γ to K, with 12%, 36%, 30%, 16% and 6% on the layers from the bottom"]}, "r²SCAN+rVV10_structure": {"cell_A": [[2.8606, -1.6516, 0.0], [2.8606, 1.6516, 0.0], [0.0, 0.0, 44.0]], "fractional_positions": {"Se": "0.0000 0.0000 0.1617; 0.0000 0.0000 0.2374; 0.6667 0.6667 0.3120; 0.6667 0.6667 0.3878; 0.0000 0.0000 0.4622; 0.0000 0.0000 0.5380; 0.3333 0.3333 0.6123; 0.3333 0.3333 0.6881; 0.6667 0.6667 0.7623; 0.6667 0.6667 0.8381", "W": "0.3333 0.3333 0.1996; 0.0000 0.0000 0.3499; 0.3333 0.3333 0.5001; 0.6667 0.6667 0.6502; 0.3333 0.3333 0.8003"}}, "run_times": ["r²SCAN+rVV10 relaxation in VASP, 3 runs (3 atoms): 64 to 112 s each on 8 vCPUs (AMD EPYC).", "r²SCAN+rVV10 relaxation in VASP (15 atoms): 1,040 s on 16 vCPUs (AMD EPYC).", "r²SCAN+rVV10 single point and bands in VASP (15 atoms): 339 s on 32 vCPUs (AMD EPYC).", "rev-vdW-DF2 relaxation in VASP, 2 runs (3 atoms): 71 to 74 s each on 8 vCPUs (AMD EPYC).", "rev-vdW-DF2 relaxation in VASP (15 atoms): 319 s on 16 vCPUs (Intel Xeon).", "rev-vdW-DF2 single point and bands in VASP (15 atoms): 253 s on 16 vCPUs (Intel Xeon).", "rev-vdW-DF2 single point and bands with spin–orbit coupling in VASP (15 atoms): 830 s on 32 vCPUs (AMD EPYC).", "optB86b-vdW relaxation in VASP, 2 runs (3 atoms): 71 to 81 s each on 8 vCPUs (AMD EPYC, Intel Xeon).", "optB86b-vdW relaxation in VASP (15 atoms): 359 s on 16 vCPUs (Intel Xeon).", "optB86b-vdW single point and bands in VASP (15 atoms): 201 s on 16 vCPUs (Intel Xeon).", "LDA relaxation in VASP, 2 runs (3 atoms): 26 to 29 s each on 8 vCPUs (AMD EPYC).", "LDA relaxation in VASP (15 atoms): 734 s on 16 vCPUs (AMD EPYC).", "LDA single point and bands in VASP (15 atoms): 172 s on 16 vCPUs (AMD EPYC).", "r²SCAN+rVV10 single points with spin in VASP (15 atoms): 1,232 s on 16 vCPUs (AMD EPYC).", "r²SCAN+rVV10 single points of the layers, together and alone, in VASP (15 atoms): 720 s on 16 vCPUs (AMD EPYC).", "HSE06-D3(BJ) single point in VASP (15 atoms): 997 s on 32 vCPUs (AMD EPYC)."]}